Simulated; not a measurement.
{"formula": "Ca2Zr3O8", "space_group": "C2/m", "property": "point defect", "of": {"defect": "Al on Zr's site", "site": ["Zr", "2a", 0, 0, 0]}, "method": {"name": "r²SCAN supercell at one k-point, searched from several starting structures in PBEsol, relaxed in VASP, given its energies by single points in our DFT code, corrected for its size, and set against HSE06's band edges", "program": "VASP 6.6.1 for the supercells' structures, with our DFT code for their energies, our DFT code for the band edges and the permittivity, and pydefect 0.10.1 for the correction", "known_error": "Twenty-four acceptors' levels were 0.26 eV from measured ones on average, and mostly too deep, and localised holes were up to 0.8 eV too deep; formation energies were 0.5 eV off for Schottky and Frenkel pairs, nearly all in halides, and a like calculation of neutral oxygen vacancies was 0.8 eV off. All those tests but the oxygen vacancies' had VASP's energies for the supercells, and not our DFT code's. The cells weren't relaxed again in our DFT code, which would usually change the energies only slightly. A capture's relaxation and emission peak are more sensitive to that."}, "notes": ["The remaining notes are on the crystal's structure and ground state.", "The gap in r²SCAN is typically 20 to 30% too narrow, by our tests."], "caution": "Some of these results are doubtful; see the notes after them.", "structure": {"cell": {"a": 11.301, "b": 6.514, "c": 5.422, "beta": 111.2}, "sites": [["Ca", "4i", 0.2799, 0, 0.849], ["Zr", "2a", 0, 0, 0], ["Zr", "4h", 0, 0.2639, 0.5], ["O", "4i", 0.1017, 0, 0.4138], ["O", "4i", 0.3968, 0, 0.5687], ["O", "8j", 0.1109, 0.2185, 0.8974]], "relaxed_in": "r²SCAN", "starting_structure": "a calculated one from the Open Quantum Materials Database"}, "values": {"host_band_gap_eV": 5.39, "stable_charges": null, "transition_levels": [{"charges": "+1/0", "above_valence_band_eV": null, "below_conduction_band_eV": null}, {"charges": "0/-1", "above_valence_band_eV": null, "below_conduction_band_eV": null}], "formation_energy_with_fermi_level_at_valence_band_top_eV": {"+1": null, "0": 1.83, "-1": 3.35}, "formation_energy_with_fermi_level_in_mid_gap_eV": 0.66, "growth_for_these_energies": {"favours_the_defect": "most", "chemical_potentials_from_elements_at_0_K_eV": {"Al": -6.63, "Zr": -9.04}, "in_equilibrium_with": ["the phases into which the crystal would decompose, in its place", "O₂ gas at 1000 K and 1 bar", "solid Ca₂Zr₇O₁₆ (structure by analogy)", "solid CaZrO₃ from the Materials Project", "solid CaAl₂O₄ from the Materials Project"]}, "unpaired_electrons": {"+1": null, "0": 1, "-1": 0}, "capture_of_a_carrier": {"charge_before": 0, "captures": "electron", "zero_phonon_line_eV": 3.87, "relaxation_energy_eV": 1.41, "mean_phonon_energy_meV": 61, "huang_rhys_factor": 23.1, "classical_barrier_to_nonradiative_capture_eV": 1.07, "emission_peak_if_radiative_eV": 2.46, "emission_width_at_300_K_eV": 0.76}}, "ground_state": {"method": "r²SCAN", "program": "our DFT code", "energy_above_hull_meV_per_atom": 59, "magnetic_order": "none"}, "notes_on_the_results": {"notes": ["Charges from +3 to −1 were calculated, in a supercell of 65 atoms whose images lie 9.7 Å apart. There, at one mean-value k-point, away from Γ, VASP relaxed 20 defect structures with PBEsol, and then, with r²SCAN, the best at each charge that the defect held. A relaxation stops, often at its first step in the second functional, once it is predicted to gain under 4 meV more in the first or 8 meV in the second, and that gain is counted. One that runs out of steps may have up to 50 meV left. The size correction (after Kumagai and Oba) uses a static permittivity of 10.7 to 19.2 by axis. Of two sites it is on the one that is lowest at a charge of −1, by 0.02 eV in PBEsol. Its other charges were started only there, and on another site its levels may differ.", "Aligned by the mean electrostatic potential, HSE06's valence-band top lies 0.72 eV below r²SCAN's, and its conduction-band bottom 0.36 eV above r²SCAN's, whose gap is 4.32 eV with the supercell's settings. Unless it is said below, a deep level stays put while those edges move, so its depth changes by that edge's shift.", "The formation energies and levels are from single points in our DFT code with r²SCAN, at the same k-point, on the structures that VASP relaxed: the perfect cell's and the defect's at charges of +3, +2, +1, 0 and −1, and also as the trapped hole distorts it. The elements' energies are our DFT code's too, as the chemical potentials are. The structures, the spins, the orbitals that decide which states count and the relaxation that follows a capture are VASP's. So are r²SCAN's own gap and band edges above, and the energy by which the perfect crystal traps a carrier, which therefore compares only roughly with the energies here.", "The level (+1/0) isn't settled, since if the localised hole comes out too deep, it comes out too near the valence band. At the level (0/−1) the hole is localised on a pair of O that were 2.70 Å apart. Its energy is taken from the orbital that it empties, in the distorted cell with that orbital filled, since r²SCAN would spread it out, and moves with the valence-band top from r²SCAN to HSE06.", "At a charge of −1, it has 6 O at 1.96 to 2.05 Å, where Zr had 6 O at 2.11 Å. At a charge of +1, it has 6 O at 1.80 to 2.07 Å, where Zr had 6 O at 2.11 Å, and lies 0.4 Å off the site, and two O have formed a bond of 1.53 Å. At a charge of 0 the defect has the localised hole. It is shared by two O, which close from 2.70 to 2.34 Å and hold 45% and 42% of its orbital.", "These energies put the crystal 59 meV per atom above its competing phases of other formulas, so it is taken as level with them, which narrows the chemical potentials' range or fixes them.", "At a charge of 0 the defect can capture an electron from the conduction-band bottom, which frees 3.87 eV. The atoms then move, by 2.3 amu^½ Å in mass-weighted distance, and give 1.41 eV to phonons, so the emission peaks at 2.46 eV. Of that relaxation, 0.39 eV is the correction for the cell's size, mostly for the ions' polarisation beyond it. The motion and its forces are only those within the cell. By the forces that set off that motion, the phonons' mean energy is 61 meV, and so the Huang–Rhys factor is 23. That makes the band 0.69 eV wide at half its height in the cold, and 0.76 eV at 300 K. The two states' parabolas cross 1.1 eV up, which is the classical barrier to capture without light. Any error in HSE06's gap passes into these energies. Stiff modes rule the phonons' mean energy, so the Huang–Rhys factor is a lower bound. The electron is taken from its band's edge, though by this method it first traps itself in this crystal, by 0.31 eV, which would lower the zero-phonon line by as much. In our tests in GaN, this method's emission peaks were 0.15 to 0.9 eV too low.", "A state at a charge of +2 isn't counted, since this method can't put a further, loosely held hole on the same footing as the trapped first one.", "By this method a hole also traps itself in the perfect crystal, by 0.78 eV, so no more than the rest of its depth binds it to the defect.", "O₂ is taken as no richer than at 1000 K and 1 bar, and all else is at 0 K. With the Fermi level less than 2.04 eV below the conduction-band bottom its energy is below zero, so it would form until it had pushed the Fermi level back. No growth is in equilibrium with so unstable a crystal. Its own atoms' chemical potentials are on average 0.06 eV higher than those that are used, and one element's may be many times that, which would shift the formation energies, but not the levels.", "The charge 0 is stable by only 0.29 eV, which is within this method's error, so it may not be stable at all. This Al has no valence electron left to give once the defect's charge is −1, so at +1 the further holes are on the host's atoms. Only the nearest neighbours are listed, so longer bonds may be left out. HSE06 often makes so wide a gap too narrow, by a few tenths of an eV or, in the widest, by over 2 eV, so levels may lie further from one edge or both than is given, and one just inside the true gap may be missed. The edges' error also passes into the formation energies of charged states, and of those with a shallow or localised carrier.", "With two or more holes, this defect may have a lower structure than the search found, since two O atoms can then bond, and not every pair was tried. So the values that this is likeliest to change aren't given, and the others are for the structures that were found.", "The remaining notes are on the crystal's structure and ground state.", "Learned potentials relaxed some other structures of this formula and put them higher, and DFT didn't calculate them, so one may still be lower."]}, "run_times": {"this_property": ["Our DFT code, r²SCAN single point, 8 runs: from 6 s (13 atoms, 60 k-points) to 2.0 min (65 atoms, 1 k-point, spin-polarised, charged cell) on 4 vCPUs (Intel Xeon), summing to 8.3 min.", "Our DFT code, HSE06 single point with band energies (13 atoms, 30 k-points, bands at 6 k-points): 40 s on 16 vCPUs (AMD EPYC).", "Our DFT code, r²SCAN single point with band energies (13 atoms, 135 k-points, bands at 4 k-points): 13 s on 4 vCPUs (Intel Xeon 6975P-C).", "Our DFT code, r²SCAN DFPT Γ-point phonons, permittivity and Born charges with their ground state (13 atoms, 60 k-points, further k-points of its own for the field's response): 16 s on 16 vCPUs (AMD EPYC).", "pydefect, finite-size charge corrections, 30 runs: 1 to 4 s each on 4 vCPUs, summing to 69 s.", "Our DFT code, r²SCAN single point with band energies (13 atoms, 135 k-points, bands at 15 k-points): 42 s on 4 vCPUs (Intel Xeon).", "Its runs, timed or not, include those on the perfect crystal, and any on an element, but not those behind its hull of competing phases."]}}